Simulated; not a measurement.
{"material": "Al₃Sc(111) on TaB(101) (CrB structure)", "family": "metal films on borides", "design": {"metal": "Al3Sc(111)", "substrate": "TaB(101)"}, "interface": "Al₃Sc(111) on TaB(101) (CrB structure)", "metal_structure": "L1₂", "model": "A clean film on a clean face, at 0 K. It is strained to a common cell with at least six of its atoms to a layer, and never to a smaller one or a multiple of that, even where the two lattices match, so it usually meets the face at many different sites. The work of adhesion is the work to part them, or twice the metal's surface energy if that is less. The contact angle follows from it by the Young–Dupré equation.", "method": "r²SCAN+rVV10 with PAW at 450 eV, in the DFT code. The learned potential PET-MAD searched for the face's reconstruction and the film's placing, and DFT relaxed the lowest that it found, with the ceramic's lower half held and the film's outer layers rigid. There is no dipole correction. Each material's crystal and surface energy, and an insulator's band edges, were calculated once beforehand, and aren't among this design's timed runs.", "check_against_measurements": {"summary": "The work of adhesion was compared with published wetting, mostly read at second hand (Samsonov 1973, Passerone 2006 and 2007, and others). Nearly all is of liquid drops, whose works were divided by 0.78, the median ratio of the liquids' measured tensions to the calculated surface energies. On 18 pairs, changes were 1.21 J/m² off, against 1.36 for predicting none. All 18 were calculated to wet fully, though 13 were measured at over 90°, perhaps on oxidised faces. Each value is then twice the metal's surface energy, whatever the substrate. With one disputed pair, Cu on TiB₂, the method is no better than predicting no change. The height is unchecked. Those pairs are all on TiB₂, ZrB₂ and HfB₂, so the other borides are unchecked, as are films of Sb, Bi and compounds.", "properties": {"work of adhesion": {"bar": "missed, with an error in a change of 1.21 J/m² where at most 0.45 was allowed, and 55% of signs right where 80% were needed", "least_change_taken_as_resolved": "1.3 J/m²"}}}, "known_limit": "The work to part is the strained film's, while the metal's surface energy is the unstrained one. The contact angle, the cap on the work of adhesion and any interface energy therefore mix the two, and may be biased where the strain changes the film's area by over 5%, as it does in this cell. The size of that bias wasn't calculated.", "warnings": ["To fit the cell, the film is strained by over 7% in one direction, far more than a thick film would hold. The work to part is that strained film's, while the metal's surface energy, which sets the contact angle and caps the work of adhesion, is the unstrained one.", "The film is perfectly ordered, and none of its elements is let gather at a face. Its contact angle is only formal."], "caution": "Some of these results are doubtful; see the notes after them.", "work_of_adhesion_J_per_m2": 3.0, "work_to_part_J_per_m2": 3.46, "work_to_part_before_sides_relax_J_per_m2": 4.27, "work_to_part_by_PET_MAD_J_per_m2": 3.35, "given_back_as_sides_relax_J_per_m2": {"film": 0.59, "ceramic": 0.21}, "contact_angle_degrees": 0, "metal_surface_energy_J_per_m2": 1.5, "ceramic_surface_energy_mean_of_both_faces_J_per_m2": 3.74, "first_layer_above_highest_ceramic_atom_angstrom": 1.77, "first_layer_to_nearest_ceramic_atom": {"Al–Ta": {"least_angstrom": 2.66, "mean_angstrom": 2.72, "film_atoms": 9, "film_atoms_near_the_least": 9, "near_means_within_angstrom": 0.35}, "Al–B": {"least_angstrom": 2.25, "mean_angstrom": 2.41, "film_atoms": 9, "film_atoms_near_the_least": 8, "near_means_within_angstrom": 0.35}, "Sc–Ta": {"least_angstrom": 2.83, "mean_angstrom": 2.98, "film_atoms": 3, "film_atoms_near_the_least": 3, "near_means_within_angstrom": 0.35}, "Sc–B": {"least_angstrom": 2.61, "mean_angstrom": 2.66, "film_atoms": 3, "film_atoms_near_the_least": 3, "near_means_within_angstrom": 0.35}}, "in_the_top_angstrom_of_a_cell_of_the_bare_face": "4 B and 2 Ta", "area_angstrom2": 78.7, "film_principal_strains": [0.0014, -0.0909], "angle_as_laid_between_film_shortest_in_plane_bond_and_face_shortest_repeat_degrees": 32.5, "k_mesh": [3, 3, 1], "crystals": ["TaB is indexed in Cmcm, with a = 3.272 Å, b = 8.666 Å, c = 3.150 Å, as DFT relaxed it. It started from the Crystallography Open Database's entry 2310099, which PET-MAD relaxed first.", "Al₃Sc is indexed in Pm-3m, with a = 4.079 Å, as DFT relaxed it. It started from the Materials Project's entry mp-2121, which PET-MAD relaxed first."], "structure_relaxed_by_PET_MAD": {"cell_angstrom": [[-9.084, 0.0, 0.0], [-4.542, -8.666, 0.0], [0.0, 0.0, 28.161]], "elements": ["Ta", "Ta", "Ta", "Ta", "B", "B", "B", "B", "Ta", "Ta", "Ta", "Ta", "B", "B", "B", "B", "Ta", "Ta", "B", "B", "Ta", "Ta", "B", "B", "Ta", "Ta", "Ta", "Ta", "B", "B", "B", "B", "Ta", "Ta", "Ta", "Ta", "B", "B", "B", "B", "Ta", "Ta", "Ta", "Ta", "B", "B", "B", "B", "Ta", "Ta", "Ta", "Ta", "B", "B", "B", "B", "Ta", "Ta", "Ta", "Ta", "B", "B", "B", "B", "Al", "Al", "Al", "Al", "Al", "Al", "Al", "Al", "Al", "Sc", "Sc", "Sc", "Al", "Al", "Al", "Al", "Al", "Al", "Al", "Al", "Al", "Sc", "Sc", "Sc", "Al", "Al", "Al", "Al", "Al", "Al", "Al", "Al", "Al", "Sc", "Sc", "Sc", "Al", "Al", "Al", "Al", "Al", "Al", "Al", "Al", "Al", "Sc", "Sc", "Sc"], "positions_angstrom": [[-8.434, -3.059, 5.518], [-3.892, -3.059, 5.518], [-6.163, -1.276, 5.521], [-1.621, -1.276, 5.521], [-8.414, -0.603, 5.5], [-3.872, -0.603, 5.5], [-6.143, -3.732, 5.5], [-10.686, -3.732, 5.5], [-7.248, -7.443, 6.586], [-11.79, -7.443, 6.586], [-4.977, -5.557, 6.587], [-9.519, -5.557, 6.587], [-7.236, -4.923, 6.371], [-2.694, -4.923, 6.371], [-4.965, -8.078, 6.371], [-9.507, -8.078, 6.371], [-8.359, -1.273, 7.738], [-3.816, -1.273, 7.738], [-8.364, -3.8, 7.72], [-3.822, -3.8, 7.72], [-6.088, -3.06, 7.738], [-10.63, -3.06, 7.738], [-6.093, -0.533, 7.721], [-1.551, -0.533, 7.721], [-4.916, -7.405, 8.835], [-9.458, -7.405, 8.835], [-7.187, -5.595, 8.835], [-11.729, -5.595, 8.835], [-4.916, -4.855, 8.835], [-9.458, -4.855, 8.835], [-7.187, -8.145, 8.835], [-11.729, -8.145, 8.835], [-8.298, -3.074, 10.032], [-3.758, -3.066, 10.005], [-6.031, -1.271, 10.008], [-1.482, -1.268, 10.006], [-8.294, -0.542, 10.018], [-3.754, -0.539, 10.008], [-6.034, -3.795, 10.017], [-10.564, -3.794, 10.011], [-7.118, -7.411, 11.099], [-11.655, -7.399, 11.07], [-4.845, -5.577, 11.1], [-9.381, -5.579, 11.125], [-7.113, -4.853, 11.124], [-2.564, -4.845, 11.085], [-4.834, -8.151, 11.086], [-9.381, -8.157, 11.082], [-5.973, -3.097, 12.322], [-10.502, -3.098, 12.322], [-8.228, -1.233, 12.409], [-3.69, -1.245, 12.345], [-5.96, -0.484, 12.235], [-1.404, -0.487, 12.232], [-8.231, -3.8, 12.388], [-3.68, -3.822, 12.243], [-4.753, -7.352, 13.253], [-9.292, -7.404, 13.291], [-7.015, -5.632, 13.352], [-11.561, -5.6, 13.297], [-4.713, -4.922, 13.391], [-9.257, -4.911, 13.44], [-6.997, -8.092, 13.378], [-11.545, -8.015, 13.317], [-12.865, -8.783, 15.36], [-12.776, -3.1, 14.374], [-8.507, -5.827, 15.54], [-10.716, -7.295, 15.526], [-15.055, -9.877, 14.333], [-5.986, -4.101, 15.287], [-10.561, -9.923, 14.35], [-10.706, -4.268, 15.52], [-15.289, -7.254, 15.505], [-13.026, -5.771, 15.709], [-8.334, -8.912, 15.626], [-8.34, -2.972, 15.012], [-14.554, -5.811, 17.94], [-9.992, -8.753, 17.912], [-9.991, -2.913, 17.784], [-12.24, -4.391, 17.984], [-7.724, -7.282, 17.898], [-12.265, -10.193, 17.757], [-12.252, -7.308, 17.917], [-16.78, -10.175, 18.017], [-7.713, -4.323, 17.812], [-5.407, -2.932, 17.83], [-9.982, -5.824, 17.967], [-14.537, -8.72, 17.878], [-11.523, -5.838, 20.306], [-16.065, -8.727, 20.306], [-6.981, -2.949, 20.306], [-13.794, -7.282, 20.306], [-9.252, -10.171, 20.306], [-9.252, -4.394, 20.306], [-13.794, -4.394, 20.306], [-9.252, -7.282, 20.306], [-13.794, -10.171, 20.306], [-11.523, -8.727, 20.306], [-11.523, -2.949, 20.306], [-6.981, -5.838, 20.306], [-13.037, -8.727, 22.661], [-13.037, -2.949, 22.661], [-8.495, -5.838, 22.661], [-10.766, -7.282, 22.661], [-15.308, -10.171, 22.661], [-6.224, -4.394, 22.661], [-10.766, -10.171, 22.661], [-10.766, -4.394, 22.661], [-15.308, -7.282, 22.661], [-13.037, -5.838, 22.661], [-8.495, -8.727, 22.661], [-8.495, -2.949, 22.661]]}, "structure_relaxed_by_DFT": {"cell_angstrom": [[-9.084, 0.0, 0.0], [-4.542, -8.666, 0.0], [0.0, 0.0, 28.161]], "elements": ["Ta", "Ta", "Ta", "Ta", "B", "B", "B", "B", "Ta", "Ta", "Ta", "Ta", "B", "B", "B", "B", "Ta", "Ta", "B", "B", "Ta", "Ta", "B", "B", "Ta", "Ta", "Ta", "Ta", "B", "B", "B", "B", "Ta", "Ta", "Ta", "Ta", "B", "B", "B", "B", "Ta", "Ta", "Ta", "Ta", "B", "B", "B", "B", "Ta", "Ta", "Ta", "Ta", "B", "B", "B", "B", "Ta", "Ta", "Ta", "Ta", "B", "B", "B", "B", "Al", "Al", "Al", "Al", "Al", "Al", "Al", "Al", "Al", "Sc", "Sc", "Sc", "Al", "Al", "Al", "Al", "Al", "Al", "Al", "Al", "Al", "Sc", "Sc", "Sc", "Al", "Al", "Al", "Al", "Al", "Al", "Al", "Al", "Al", "Sc", "Sc", "Sc", "Al", "Al", "Al", "Al", "Al", "Al", "Al", "Al", "Al", "Sc", "Sc", "Sc"], "positions_angstrom": [[-8.434, -3.059, 5.518], [-3.892, -3.059, 5.518], [-6.163, -1.276, 5.521], [-1.621, -1.276, 5.521], [-8.414, -0.603, 5.5], [-3.872, -0.603, 5.5], [-6.143, -3.732, 5.5], [-10.686, -3.732, 5.5], [-7.248, -7.443, 6.586], [-11.79, -7.443, 6.586], [-4.977, -5.557, 6.587], [-9.519, -5.557, 6.587], [-7.236, -4.923, 6.371], [-2.694, -4.923, 6.371], [-4.965, -8.078, 6.371], [-9.507, -8.078, 6.371], [-8.359, -1.273, 7.738], [-3.816, -1.273, 7.738], [-8.364, -3.8, 7.72], [-3.822, -3.8, 7.72], [-6.088, -3.06, 7.738], [-10.63, -3.06, 7.738], [-6.093, -0.533, 7.721], [-1.551, -0.533, 7.721], [-4.916, -7.405, 8.835], [-9.458, -7.405, 8.835], [-7.187, -5.595, 8.835], [-11.729, -5.595, 8.835], [-4.916, -4.855, 8.835], [-9.458, -4.855, 8.835], [-7.187, -8.145, 8.835], [-11.729, -8.145, 8.835], [-8.302, -3.073, 10.022], [-3.756, -3.065, 9.996], [-6.035, -1.268, 10.011], [-1.482, -1.27, 10.013], [-8.297, -0.535, 10.023], [-3.757, -0.534, 10.013], [-6.039, -3.794, 10.016], [-10.565, -3.797, 10.009], [-7.111, -7.408, 11.09], [-11.645, -7.395, 11.062], [-4.833, -5.577, 11.092], [-9.375, -5.583, 11.102], [-7.104, -4.849, 11.108], [-2.557, -4.832, 11.078], [-4.821, -8.153, 11.078], [-9.374, -8.162, 11.081], [-5.979, -3.094, 12.277], [-10.494, -3.098, 12.289], [-8.228, -1.21, 12.406], [-3.694, -1.241, 12.344], [-5.961, -0.49, 12.251], [-1.408, -0.496, 12.244], [-8.229, -3.78, 12.41], [-3.678, -3.805, 12.26], [-4.754, -7.33, 13.229], [-9.298, -7.392, 13.265], [-7.007, -5.631, 13.326], [-11.555, -5.592, 13.275], [-4.715, -4.895, 13.387], [-9.245, -4.92, 13.416], [-6.99, -8.097, 13.372], [-11.555, -7.996, 13.328], [-12.844, -8.767, 15.333], [-12.744, -3.089, 14.416], [-8.465, -5.844, 15.538], [-10.681, -7.293, 15.549], [-15.05, -9.902, 14.365], [-5.963, -4.113, 15.285], [-10.536, -9.938, 14.375], [-10.665, -4.309, 15.508], [-15.232, -7.264, 15.528], [-12.991, -5.78, 15.704], [-8.293, -8.854, 15.616], [-8.323, -2.993, 15.006], [-14.48, -5.811, 17.96], [-9.918, -8.75, 17.926], [-9.925, -2.918, 17.786], [-12.17, -4.38, 17.975], [-7.641, -7.276, 17.914], [-12.192, -10.195, 17.76], [-12.181, -7.308, 17.921], [-16.72, -10.164, 17.993], [-7.644, -4.331, 17.828], [-5.339, -2.942, 17.767], [-9.909, -5.821, 17.931], [-14.464, -8.728, 17.85], [-11.464, -5.833, 20.292], [-16.007, -8.721, 20.292], [-6.922, -2.944, 20.292], [-13.736, -7.277, 20.292], [-9.193, -10.166, 20.292], [-9.193, -4.388, 20.292], [-13.736, -4.388, 20.292], [-9.193, -7.277, 20.292], [-13.736, -10.166, 20.292], [-11.464, -8.721, 20.292], [-11.464, -2.944, 20.292], [-6.922, -5.833, 20.292], [-12.978, -8.721, 22.648], [-12.978, -2.944, 22.648], [-8.436, -5.833, 22.648], [-10.707, -7.277, 22.648], [-15.25, -10.166, 22.648], [-6.165, -4.388, 22.648], [-10.707, -10.166, 22.648], [-10.707, -4.388, 22.648], [-15.25, -7.277, 22.648], [-12.978, -5.833, 22.648], [-8.436, -8.721, 22.648], [-8.436, -2.944, 22.648]]}, "work_of_adhesion_is_capped": "The calculated work to part is larger than the metal's own work of cohesion, so the work of adhesion is the latter. The work to part is the interface's, and a margin of under about 0.1 J/m² doesn't settle which would break first.", "notes_on_the_results": {"warnings": ["The first layer has been pulled out of shape. For 3 of its 9 Al, the nearest atom of the film's other layers is 3.72 to 3.78 Å away, against 2.80 Å as it was laid. Parting the film just behind that layer wasn't calculated.", "In every placing that PET-MAD tried, some atom left its layer, so this interface is not abrupt."]}, "run_times": ["search of a film's placings with PET-MAD (112 atoms): 80 s on 16 vCPUs (AMD EPYC).", "r²SCAN+rVV10 relaxation of a slab, 5 runs (48 to 112 atoms): 55 to 386 s each on 16 vCPUs (AMD EPYC, Intel Xeon)."]}